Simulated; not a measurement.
{"series": "Core levels after a step on several surfaces: WCl₅ dissociates at its bond to Cl", "what_changes": "the surface", "about": "These values are gathered from the members' own records, and the series may have further members that aren't given here. A pair of members is compared in the methods that have both. The methods disagree on it if two put it in opposite orders, each by more than any stated margin, and it's otherwise too close to tell if one is within that margin. Signs are counted likewise. A percentage is null where the mean size is within the margin. Agreement between methods doesn't show that they're right.", "quantities": [{"quantity": "W 4f7/2 binding energy from the Fermi level, in eV", "methods_and_checks": ["Plane-wave PAW DFT in VASP 6.6.1, as the difference of total energies with and without a core hole, corrected on a surface for the hole's periodic images. Each functional takes the same structure, which r²SCAN+rVV10 in our DFT code relaxed, mostly from a learned potential's proposal. Each element's binding energies are tied to one measured line, so the functionals' agreement on their size shows little, and it's their changes between members that test them. The runs have a frozen core, and on our test molecules r²SCAN's 2p shifts of Al, Si, P and S were on average 6 to 7% larger than all-electron PySCF's, by up to 0.6 eV, and some metals' were off by as large a share or more. A small shift whose initial- and final-state parts nearly cancel can be off by a larger one. A member with unlike atoms of an element gives the sort that its note names. Unless the quantity names an element, that atom can be of another element from one member to the next, as the one that binds comes first. Outside metals each face has its own zero, its vacuum level, so a change of binding energy between faces includes that of their potentials, and spectra wouldn't show it as it stands. Members can differ in their site and coverage, and their own records have the known errors."], "members": [{"member": "bare Al(111)", "note": "4f7/2 of W in Cl4W, bonded to 4 Cl, and to 4 Al of the surface; its own record has a doubt; its sort is unchecked against measurements", "r²SCAN": 31.57, "RPBE": 31.55, "PBEsol": 31.52}, {"member": "bare Co(0001)", "note": "4f7/2 of W in Cl4W, bonded to 4 Cl, and to 4 Co of the surface; its own record has a doubt; its sort is unchecked against measurements", "r²SCAN": 31.98, "RPBE": 32.3, "PBEsol": 32.29}, {"member": "bare Cu(100)", "note": "4f7/2 of W in Cl4W, bonded to 4 Cl, and to 3 Cu of the surface; its own record has a doubt; its sort is unchecked against measurements", "r²SCAN": 31.69, "RPBE": 31.73, "PBEsol": 31.77}, {"member": "bare Cu(111)", "note": "4f7/2 of W in Cl4W, bonded to 4 Cl, and to 4 Cu of the surface; its own record has a doubt; its sort is unchecked against measurements", "r²SCAN": 31.73, "RPBE": 31.77, "PBEsol": 31.8}, {"member": "bare Ir(111)", "note": "4f7/2 of W in Cl4W, bonded to 4 Cl, and to 2 Ir of the surface; its own record has a doubt; its sort is unchecked against measurements", "r²SCAN": 32.44, "RPBE": 32.39, "PBEsol": 32.39}, {"member": "bare Mo(110)", "note": "4f7/2 of W in Cl4W, bonded to 4 Cl, and to 3 Mo of the surface; its sort is unchecked against measurements", "r²SCAN": 31.54, "RPBE": 31.57, "PBEsol": 31.58}, {"member": "bare Pd(111)", "note": "4f7/2 of W in Cl4W, bonded to 4 Cl, and to 4 Pd of the surface; its sort is unchecked against measurements", "r²SCAN": 32.7, "RPBE": 32.62, "PBEsol": 32.61}, {"member": "bare Pt(111)", "note": "4f7/2 of W in Cl4W, bonded to 4 Cl, and to 3 Pt of the surface; its own record has a doubt; its sort is unchecked against measurements", "r²SCAN": 33.05, "RPBE": 32.93, "PBEsol": 32.91}, {"member": "bare Rh(111)", "note": "4f7/2 of W in Cl4W, bonded to 4 Cl, and to 3 Rh of the surface; its sort is unchecked against measurements", "r²SCAN": 32.5, "RPBE": 32.44, "PBEsol": 32.44}, {"member": "bare Ru(0001)", "note": "4f7/2 of W in Cl4W, bonded to 4 Cl, and to 3 Ru of the surface; its own record has a doubt; its sort is unchecked against measurements", "r²SCAN": 32.15, "RPBE": 32.15, "PBEsol": 32.15}, {"member": "bare Ta(110)", "note": "4f7/2 of W in Cl4W, bonded to 4 Cl, and to 4 Ta of the surface; its own record has a doubt; its sort is unchecked against measurements", "r²SCAN": 31.08, "RPBE": 31.12, "PBEsol": 31.14}, {"member": "bare Ti(0001)", "note": "4f7/2 of W in Cl4W, bonded to 4 Cl, and to 5 Ti of the surface; its sort is unchecked against measurements", "r²SCAN": 31.19, "RPBE": 31.25, "PBEsol": 31.28}, {"member": "bare TiN(100)", "note": "4f7/2 of W in Cl4W, bonded to 4 Cl, and to N of the surface; its own record has a doubt; its sort is unchecked against measurements", "r²SCAN": 31.93, "RPBE": 31.9, "PBEsol": 31.91}], "agreement": {"margin": 0.1, "all methods": {"on_each_member's_sign": {"agree": 13, "disagree": 0}, "on_each_pair's_order": {"agree": 72, "disagree": 1, "too_close_to_tell": 5}}, "RPBE against r²SCAN": {"on_each_member's_sign": {"agree": 13, "disagree": 0}, "on_each_pair's_order": {"agree": 72, "disagree": 1, "too_close_to_tell": 5}, "mean_difference": 0.0131, "mean_absolute_difference_as_percent_of_the_mean_size": 0.2, "mean_absolute_difference_in_changes_between_members_as_percent_of_their_mean_size": 15.6}, "PBEsol against r²SCAN": {"on_each_member's_sign": {"agree": 13, "disagree": 0}, "on_each_pair's_order": {"agree": 72, "disagree": 1, "too_close_to_tell": 5}, "mean_difference": 0.0185, "mean_absolute_difference_as_percent_of_the_mean_size": 0.3, "mean_absolute_difference_in_changes_between_members_as_percent_of_their_mean_size": 17.8}}}, {"quantity": "Cl 2p3/2 binding energy from the Fermi level, in eV", "methods_and_checks": ["Plane-wave PAW DFT in VASP 6.6.1, as the difference of total energies with and without a core hole, corrected on a surface for the hole's periodic images. Each functional takes the same structure, which r²SCAN+rVV10 in our DFT code relaxed, mostly from a learned potential's proposal. Each element's binding energies are tied to one measured line, so the functionals' agreement on their size shows little, and it's their changes between members that test them. The runs have a frozen core, and on our test molecules r²SCAN's 2p shifts of Al, Si, P and S were on average 6 to 7% larger than all-electron PySCF's, by up to 0.6 eV, and some metals' were off by as large a share or more. A small shift whose initial- and final-state parts nearly cancel can be off by a larger one. A member with unlike atoms of an element gives the sort that its note names. Unless the quantity names an element, that atom can be of another element from one member to the next, as the one that binds comes first. Outside metals each face has its own zero, its vacuum level, so a change of binding energy between faces includes that of their potentials, and spectra wouldn't show it as it stands. Members can differ in their site and coverage, and their own records have the known errors."], "members": [{"member": "bare Al(111)", "note": "2p3/2 of Cl, bonded to Al of the surface; its sort is unchecked against measurements", "r²SCAN": 197.99, "RPBE": 198.05, "PBEsol": 198.11}, {"member": "bare Co(0001)", "note": "2p3/2 of Cl, bonded to 3 Co of the surface; its own record has a doubt; its sort is unchecked against measurements", "r²SCAN": 198.57, "RPBE": 198.61, "PBEsol": 198.66}, {"member": "bare Cu(100)", "note": "2p3/2 of Cl, bonded to 4 Cu of the surface; its sort is unchecked against measurements", "r²SCAN": 198.66, "RPBE": 198.7, "PBEsol": 198.72}, {"member": "bare Cu(111)", "note": "2p3/2 of Cl, bonded to 3 Cu of the surface; its sort is unchecked against measurements", "r²SCAN": 198.27, "RPBE": 198.34, "PBEsol": 198.37}, {"member": "bare Ir(111)", "note": "2p3/2 of Cl, bonded to 3 Ir of the surface; its sort is unchecked against measurements", "r²SCAN": 198.63, "RPBE": 198.73, "PBEsol": 198.8}, {"member": "bare Mo(110)", "note": "2p3/2 of Cl, bonded to 3 Mo of the surface; its sort is unchecked against measurements", "r²SCAN": 199.3, "RPBE": 199.33, "PBEsol": 199.37}, {"member": "bare Pd(111)", "note": "2p3/2 of Cl, bonded to 3 Pd of the surface; its sort is unchecked against measurements", "r²SCAN": 197.96, "RPBE": 198.06, "PBEsol": 198.11}, {"member": "bare Pt(111)", "note": "2p3/2 of Cl, bonded to 3 Pt of the surface; its own record has a doubt; its sort is unchecked against measurements", "r²SCAN": 198.4, "RPBE": 198.5, "PBEsol": 198.56}, {"member": "bare Rh(111)", "note": "2p3/2 of Cl, bonded to 3 Rh of the surface; its sort is unchecked against measurements", "r²SCAN": 198.54, "RPBE": 198.61, "PBEsol": 198.68}, {"member": "bare Ru(0001)", "note": "2p3/2 of Cl, bonded to 3 Ru of the surface; its own record has a doubt; its sort is unchecked against measurements", "r²SCAN": 198.84, "RPBE": 198.91, "PBEsol": 198.98}, {"member": "bare Ta(110)", "note": "2p3/2 of Cl, bonded to 3 Ta of the surface; its own record has a doubt; its sort is unchecked against measurements", "r²SCAN": 199.81, "RPBE": 199.83, "PBEsol": 199.85}, {"member": "bare Ti(0001)", "note": "2p3/2 of Cl, bonded to 3 Ti of the surface; its sort is unchecked against measurements", "r²SCAN": 199.68, "RPBE": 199.66, "PBEsol": 199.67}, {"member": "bare TiN(100)", "note": "2p3/2 of Cl, bonded to Ti of the surface; its sort is unchecked against measurements", "r²SCAN": 197.89, "RPBE": 197.87, "PBEsol": 197.86}], "agreement": {"margin": 0.1, "all methods": {"on_each_member's_sign": {"agree": 13, "disagree": 0}, "on_each_pair's_order": {"agree": 68, "disagree": 0, "too_close_to_tell": 10}}, "RPBE against r²SCAN": {"on_each_member's_sign": {"agree": 13, "disagree": 0}, "on_each_pair's_order": {"agree": 69, "disagree": 0, "too_close_to_tell": 9}, "mean_difference": 0.0508, "mean_absolute_difference_as_percent_of_the_mean_size": 0.0, "mean_absolute_difference_in_changes_between_members_as_percent_of_their_mean_size": 6.7}, "PBEsol against r²SCAN": {"on_each_member's_sign": {"agree": 13, "disagree": 0}, "on_each_pair's_order": {"agree": 68, "disagree": 0, "too_close_to_tell": 10}, "mean_difference": 0.0923, "mean_absolute_difference_as_percent_of_the_mean_size": 0.0, "mean_absolute_difference_in_changes_between_members_as_percent_of_their_mean_size": 10.5}}}, {"quantity": "shift from the substrate's own line, of a surface atom that the species has changed, in eV", "methods_and_checks": ["Plane-wave PAW DFT in VASP 6.6.1, as the difference of total energies with and without a core hole, corrected on a surface for the hole's periodic images. Each functional takes the same structure, which r²SCAN+rVV10 in our DFT code relaxed, mostly from a learned potential's proposal. Each element's binding energies are tied to one measured line, so the functionals' agreement on their size shows little, and it's their changes between members that test them. The runs have a frozen core, and on our test molecules r²SCAN's 2p shifts of Al, Si, P and S were on average 6 to 7% larger than all-electron PySCF's, by up to 0.6 eV, and some metals' were off by as large a share or more. A small shift whose initial- and final-state parts nearly cancel can be off by a larger one. A member with unlike atoms of an element gives the sort that its note names. Unless the quantity names an element, that atom can be of another element from one member to the next, as the one that binds comes first. Outside metals each face has its own zero, its vacuum level, so a change of binding energy between faces includes that of their potentials, and spectra wouldn't show it as it stands. Members can differ in their site and coverage, and their own records have the known errors."], "members": [{"member": "bare Al(111)", "note": "2p3/2 of surface Al bonded to 6 Al, and to Cl of the species; its sort is unchecked against measurements", "r²SCAN": 0.36, "RPBE": 0.38, "PBEsol": 0.38}, {"member": "bare Co(0001)", "note": "2p3/2 of surface Co bonded to 9 Co, and to W of the species; its own record has a doubt; its sort is unchecked against measurements", "r²SCAN": 0.26, "RPBE": 0.31, "PBEsol": 0.3}, {"member": "bare Cu(100)", "note": "2p3/2 of surface Cu bonded to 9 Cu, and to W of the species; its sort is unchecked against measurements", "r²SCAN": 0.32, "RPBE": 0.32, "PBEsol": 0.31}, {"member": "bare Cu(111)", "note": "2p3/2 of surface Cu bonded to 9 Cu, and to W of the species; its sort is unchecked against measurements", "r²SCAN": 0.39, "RPBE": 0.38, "PBEsol": 0.36}, {"member": "bare Ir(111)", "note": "4f7/2 of surface Ir bonded to 9 Ir, and to W of the species; its sort is unchecked against measurements", "r²SCAN": -0.04, "RPBE": -0.02, "PBEsol": 0.0}, {"member": "bare Mo(110)", "note": "3d5/2 of surface Mo bonded to 10 Mo, and to W and Cl of the species; the mean of 2 at -0.23 and 1 at -0.03 in r²SCAN; its sort is unchecked against measurements", "r²SCAN": -0.16, "RPBE": -0.17, "PBEsol": -0.17}, {"member": "bare Pd(111)", "note": "3d5/2 of surface Pd bonded to 9 Pd, and to Cl of the species; its sort is unchecked against measurements", "r²SCAN": -0.14, "RPBE": -0.16, "PBEsol": -0.16}, {"member": "bare Pt(111)", "note": "4f7/2 of surface Pt bonded to 9 Pt, and to Cl of the species; its own record has a doubt; its sort is unchecked against measurements", "r²SCAN": -0.11, "RPBE": -0.14, "PBEsol": -0.14}, {"member": "bare Rh(111)", "note": "3d5/2 of surface Rh bonded to 9 Rh, and to W of the species; its sort is unchecked against measurements", "r²SCAN": 0.38, "RPBE": 0.32, "PBEsol": 0.28}, {"member": "bare Ru(0001)", "note": "3d5/2 of surface Ru bonded to 9 Ru, and to W of the species; its own record has a doubt; its sort is unchecked against measurements", "r²SCAN": -0.16, "RPBE": -0.1, "PBEsol": -0.11}, {"member": "bare Ta(110)", "note": "4f7/2 of surface Ta bonded to 10 Ta, and to Cl of the species; its own record has a doubt; its sort is unchecked against measurements", "r²SCAN": 0.42, "RPBE": 0.4, "PBEsol": 0.41}, {"member": "bare Ti(0001)", "note": "2p3/2 of surface Ti bonded to 12 Ti, and to W of the species; its sort is unchecked against measurements", "r²SCAN": -0.7, "RPBE": -0.64, "PBEsol": -0.64}], "agreement": {"margin": 0.1, "all methods": {"on_each_member's_sign": {"agree": 10, "disagree": 0, "too_close_to_tell": 2}, "on_each_pair's_order": {"agree": 42, "disagree": 0, "too_close_to_tell": 24}}, "RPBE against r²SCAN": {"on_each_member's_sign": {"agree": 10, "disagree": 0, "too_close_to_tell": 2}, "on_each_pair's_order": {"agree": 42, "disagree": 0, "too_close_to_tell": 24}, "mean_difference": 0.005, "mean_absolute_difference_as_percent_of_the_mean_size": 10.5, "mean_absolute_difference_in_changes_between_members_as_percent_of_their_mean_size": 11.6}, "PBEsol against r²SCAN": {"on_each_member's_sign": {"agree": 11, "disagree": 0, "too_close_to_tell": 1}, "on_each_pair's_order": {"agree": 44, "disagree": 0, "too_close_to_tell": 22}, "mean_difference": 0.0, "mean_absolute_difference_as_percent_of_the_mean_size": 12.2, "mean_absolute_difference_in_changes_between_members_as_percent_of_their_mean_size": 13.4}}}]}